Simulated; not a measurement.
{"formula": "Y2Si2O7", "space_group": "P2_1/m", "property": "relaxed structure and formation energy", "method": {"name": "r²SCAN", "program": "dft", "known_error": "On oxides and halides in our tests, it missed measured formation enthalpies by 0.07 eV per atom and volumes by 1% on average. Its competing phases and elements may have used any of our builds. Put on one zero, their energies agreed within 0.13 meV per atom in nine of ten, but about one magnetic run in fifty ended in another state."}, "notes": ["A learned potential took the relaxation's first steps, and DFT finished it. No distortion of lower symmetry was looked for, except any that an order of spins or orbitals brings, so the crystal may be unstable against one.", "The hull is built from a list of measured and predicted phases of these elements, in the same method. Most of those were relaxed by a learned potential and then loosely by DFT, which in a few left the potential's cell as it was.", "In our tests the cohesive energies of 22 transition metals missed by 0.4 eV per atom on average, and a compound carries its elements' errors in proportion.", "A label such as Y1 counts that element's sites, in the structure's order.", "The formation energy is relative to hcp Y (ferromagnetic in r²SCAN, unlike the real metal; the moments lower that metal by about 40 meV per Y atom), diamond Si and O₂ molecules.", "The gap in r²SCAN is typically 20 to 30% too narrow, by our tests."], "structure": {"cell": {"a": 5.061, "b": 8.052, "c": 7.369, "beta": 106.94}, "sites": [["Y", "2a", 0, 0, 0], ["Y", "2d", 0.5, 0, 0.5], ["Si", "2e", 0.0246, 0.25, 0.6057], ["Si", "2e", 0.6011, 0.25, 0.1829], ["O", "2e", 0.3154, 0.25, 0.5568], ["O", "2e", 0.758, 0.25, 0.414], ["O", "2e", 0.819, 0.25, 0.0611], ["O", "4f", 0.0361, 0.58, 0.2982], ["O", "4f", 0.4223, 0.0822, 0.1703]], "relaxed_in": "r²SCAN", "before_relaxation": {"source": "a calculated one from the Materials Project", "space_group": "P2_1/m", "cell": {"a": 5.115, "b": 8.14, "c": 7.449, "beta": 107.1}, "sites": [["Y", "2a", 0, 0, 0], ["Y", "2d", 0.5, 0, 0.5], ["Si", "2e", 0.0263, 0.25, 0.6066], ["Si", "2e", 0.6006, 0.25, 0.1836], ["O", "2e", 0.3168, 0.25, 0.558], ["O", "2e", 0.7594, 0.25, 0.4146], ["O", "2e", 0.8153, 0.25, 0.06], ["O", "4f", 0.0348, 0.5804, 0.297], ["O", "4f", 0.4208, 0.0828, 0.1718]]}}, "values": {"formation_energy_eV_per_atom": -3.473, "energy_above_hull_meV_per_atom": 33, "cohesive_energy_eV_per_atom": 6.88, "band_gap_eV": 5.27, "gap_is_direct": true, "least_direct_gap_eV": 5.27, "density_g_per_cm3": 4.0, "volume_Å3_per_atom": 13.06, "magnetic_order": "none", "dimensions_of_bonding": 3, "is_polar": false, "nearest_neighbours_Å": {"Si–O": 1.61, "Y–O": 2.24}, "neighbours": {"Y1": "6 O (2 at 2.24, 2 at 2.25 and 2 at 2.31 Å) [YO₆ octahedron, angles 75 to 105°]", "Y2": "8 O at 2.31 to 2.58 Å", "Si1 and Si2": "4 O at 1.61 to 1.66 Å [SiO₄ tetrahedron, angles 99 to 116°]", "O1, O3, O4 and O5": "1 Si at 1.61 Å and 2 Y at 2.24 to 2.47 Å", "O2": "2 Si at 1.64 and 1.66 Å (156° apart) and 2 Y at 2.58 Å"}, "shortest_distances_of_other_pairs_Å": {"Si–Si": 3.23, "Y–Si": 3.24, "Y–Y": 3.81}, "lowest_mixture_of_other_formulas": [{"formula": "Y2SiO5", "space_group": "C2/c", "share_of_atoms": 0.727, "formation_energy_eV_per_atom": -3.656, "structure_is_from": "the Materials Project"}, {"formula": "SiO2", "space_group": "P3_221", "share_of_atoms": 0.273, "formation_energy_eV_per_atom": -3.021, "structure_is_from": "the Materials Project"}], "energy_above_that_mixture_meV_per_atom": 10}, "measured": ["Measured on Y2Si2O7 (keiviite, monoclinic, thortveitite group, C2/m): density 4.05 g/cm³.", "Measured on Y2Si2O7 (phase not stated): density 4.06 g/cm³.", "Measured: volume 12.79 Å³/atom (diffraction)."], "notes_on_the_results": {"notes": ["Through its 6 O, Y1 shares edges with 2 Y, and corners with 2 Y (Y–O–Y 121°) and 6 Si. Through its 8 O, Y2 shares edges with 4 Y and 4 Si, and corners with 2 Si. Through its 4 O, each Si shares edges with 2 Y, and corners with 4 Y and 1 Si (Si–O–Si 156°).", "The crystal lies 33 meV per atom above another structure of this formula, a measured one (COD 2013549) in space group C2/m. That structure has a formation energy of −3.505 eV per atom and 13.1 Å³ per atom, and is listed with 11 atoms in its primitive cell. On its own mesh of k-points, that structure's gap is 5.5 eV in r²SCAN.", "No moments survive from a start with parallel spins.", "The band gap is direct, at Γ."]}, "run_times": {"relaxation_and_ground_state": ["r²SCAN single point (22 atoms, 36 k-points, spin-polarised): 22 s on 4 vCPUs (AMD EPYC).", "r²SCAN single point (22 atoms, 144 k-points): 9 s on 16 vCPUs (AMD EPYC).", "r²SCAN relaxation (22 atoms, 36 k-points, 5 steps): 7 s on 16 vCPUs (AMD EPYC).", "r²SCAN single point with band energies (22 atoms, 36 k-points, bands at 87 k-points): 10 s on 16 vCPUs (AMD EPYC).", "r²SCAN single point with band energies (22 atoms, 36 k-points, bands at 5 k-points): 11 s on 4 vCPUs (AMD EPYC).", "Together these used 9.1 vCPU-minutes."]}}